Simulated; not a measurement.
{"film": "amorphous In–Ga–Zn oxide (In:Ga:Zn = 1:1:2)", "defect": "one added H", "method": "Plane-wave PAW DFT in VASP 6.6.1, with the potentials In_d, Ga_d_GW, Zn, O and H, at 450 eV, in a periodic amorphous cell of about 72 metal atoms, made self-consistent at the one k-point (¼, ¼, ¼). Each run begins with a rough one in PBEsol, which in a charged cell gives a BRMIX warning, as it starts from neutral atoms. Every run is a single point at a structure that r²SCAN relaxed in our DFT code, in a cell that a learned potential had quenched. A defect's structure is a minimum from a search about one site. It needn't be the lowest there, nor its charge the stable one. The cell has one defect for about 100 O, and a uniform background cancels any charge. Its O are matched to the perfect film's by the least movement, which also names any vacant site, and a distance from the defect is from the nearest of that site and its H. The O K edge is the absorption of X-rays by one O's 1s electron, in the dipole approximation, as the mean of three polarisations. The cell is made self-consistent, without spin, with a whole 1s electron or half of one taken from that O and from the cell, in the meta-GGA r²SCAN or LAK. With that density held, the empty levels are found at four special k-points. A line's energy is its level, plus the cost in total energy of the whole hole in the same functional, plus one constant for each method, which puts crystalline ZnO's highest peak at 537.6 eV, the median of seven published spectra, which span 1.1 eV. Lines are Gaussians, 1 eV wide at half height, and there are no vibrations or excitations of a second electron. Everything is for 528 to 548 eV. The edge is where the cross-section first reaches 0.25 Mb, the mean energy is weighted by it, and a peak is a maximum that stands out by 3% of the highest. An initial-state shift is the depth of r²SCAN's 1s level with no hole, less the mean in the perfect cell. For that, the levels of the half of the atoms that lie furthest from the defect are aligned with the perfect cell's. The O is the hydroxyl's, or at a vacancy the one within 4 Å whose level the vacancy changes most, up or down. It's compared with the O at the same site of the perfect film. A film's spectrum would be the mean over all its O. The initial-state shifts aren't corrected for the charged defect's periodic images or background. In, Ga and Zn count as bonded to O within 2.65, 2.35 and 2.5 Å, and to H within 2.45, 2.2 and 2.25, and H to O within 1.3.", "film's_making": "The film is modelled by 8 cubic, periodic and stoichiometric cells of 162 atoms, with no surface and no hydrogen of their own. A learned potential cooled each from a melt, at 30 K/ps from 1,900 to 700 K, at no pressure. Most compositions were cooled more slowly, but those like this one then tend to crystallise. r²SCAN relaxed the cells to zero pressure, though a cube keeps a shear stress of about 1 GPa, and aged them: it put a vacancy (neutral, and +2) or a proton at each O, or a hydride beside each metal atom, relaxed, undid that and relaxed again, and kept any form that was over 0.04 eV lower with no O–O or metal–metal bond. A wider search can still find lower ones. A sputtered or ALD film isn't made so, and its structure may differ.", "known_errors": "At three sites in r²SCAN with a whole hole, a 3×3×3 mesh in place of the four k-points changed the cross-section by 1% on average, and moved the edge and peaks by at most 0.1 eV, though a faint peak can come or go. No larger cell was tried, and no second code has repeated a spectrum.", "lab_check": "Six measured peaks of crystalline β-Ga₂O₃, In₂O₃ and Mg(OH)₂ were compared with our nearest ones. On the scale that we had fixed beforehand, from the highest peaks of ZnO and MgO, r²SCAN's with a whole hole were 1.0 eV off on average, or 30% of the peaks' spacing, which misses our bar of 15%. That matched different peaks of MgO, so after seeing the spectra we set the scale here on ZnO alone. On it the miss is 0.5 eV (15%) with a whole hole in either functional, which is no fresh test. Half a hole does as well on the oxides, but gives no separate first peak in the hydroxide. The heights weren't checked, and we found no measured spectrum of a film like these or of a defect.", "series": "O K edges: added H atoms in amorphous In–Ga–Zn oxide (In:Ga:Zn = 1:1:2)", "cell": {"name": "cell 2, site 153", "atoms_with_no_defect": "In18 Ga18 Zn36 O90", "side_Å": 12.79, "film's_density_g/cm³": 5.67}, "charge": "+1", "hydrogen_is": "a hydroxyl", "atoms_within_4_Å_of_the_defect_or_described_below,_by_their_numbers_in_this_cell,_xyz_in_Å": "H 162: 0.00 0.00 0.00; O 123: -0.45 -0.02 0.86; O 153: 1.26 -0.25 -1.78; In 14: 0.81 -1.54 1.75; O 84: 2.40 0.45 0.76; In 8: -0.70 0.35 -2.53; Zn 38: 0.62 1.56 2.06; O 128: -2.44 0.40 -1.05; O 76: 0.77 -2.70 0.06; In 13: -2.63 -0.67 0.80; Zn 63: -1.71 2.23 -0.35; Ga 27: 2.57 0.93 -1.03; O 130: -0.07 2.90 0.60; O 134: -0.69 2.40 -2.15; Zn 59: 1.71 -2.28 -1.73; O 157: 1.23 -0.07 3.16; O 90: -2.26 -2.68 0.70; O 95: -1.40 -1.51 -2.96; Zn 48: 0.76 3.51 -1.06; O 82: -2.47 -0.33 2.85; In 10: -1.02 -3.55 -0.86; O 106: 2.41 2.65 -1.55; O 87: -2.73 2.51 1.40", "O": "atom 123", "is": "a hydroxyl's O", "neighbours_(and_how_many_O_each_metal_has)": "In at 2.17 Å (5 O), Zn at 2.26 Å (6 O), In at 2.27 Å (5 O); H at 0.971 Å", "from_the_defect_Å": 0.97, "in_the_perfect_film": "In at 2.12 Å (6 O), Zn at 2.14 Å (5 O), In at 2.16 Å (5 O), Zn at 2.17 Å (5 O)", "moved_from_there_Å": 0.25, "initial-state_shift_in_r²SCAN_eV": 0.76, "of_which_the_change_from_the_perfect_film_eV": 1.41, "absorption_in_the_perfect_film": {"cross-section_in_Mb_at_every_0.5_eV_from_528_eV": {"r²SCAN, whole hole": "0.00 0.00 0.00 0.00 0.02 0.06 0.14 0.33 0.56 0.69 0.74 0.72 0.75 0.80 0.81 0.82 0.80 0.75 0.76 0.78 0.79 0.81 0.75 0.65 0.51 0.45 0.42 0.38 0.33 0.30 0.28 0.29 0.33 0.34 0.35 0.35 0.33 0.30 0.29 0.30 0.32", "r²SCAN, half a hole": "0.00 0.00 0.00 0.02 0.05 0.10 0.22 0.38 0.54 0.68 0.74 0.75 0.80 0.83 0.85 0.86 0.88 0.90 0.91 0.94 1.01 1.07 1.03 0.86 0.70 0.63 0.56 0.49 0.42 0.36 0.35 0.38 0.40 0.40 0.41 0.39 0.35 0.33 0.33 0.35 0.37", "LAK, whole hole": "0.00 0.00 0.00 0.00 0.02 0.06 0.15 0.33 0.54 0.68 0.74 0.72 0.74 0.79 0.80 0.80 0.77 0.73 0.74 0.75 0.77 0.78 0.72 0.61 0.49 0.43 0.40 0.37 0.33 0.31 0.29 0.29 0.32 0.33 0.34 0.34 0.32 0.28 0.28 0.30 0.32"}, "peaks_in_eV_(and_Mb)": {"r²SCAN, whole hole": "535.6 (0.82), 538.4 (0.81), 545.4 (0.35)", "r²SCAN, half a hole": "538.6 (1.07), 545.0 (0.41)", "LAK, whole hole": "535.3 (0.80), 538.3 (0.78), 545.3 (0.34)"}, "edge_eV": {"r²SCAN, whole hole": 531.33, "r²SCAN, half a hole": 531.1, "LAK, whole hole": 531.3}, "mean_energy_eV": {"r²SCAN, whole hole": 538.12, "r²SCAN, half a hole": 538.29, "LAK, whole hole": 538.09}}, "absorption_with_the_defect": {"cross-section_in_Mb_at_every_0.5_eV_from_528_eV": {"r²SCAN, whole hole": "0.00 0.00 0.00 0.00 0.00 0.00 0.00 0.00 0.02 0.08 0.19 0.39 0.74 1.05 1.16 1.06 0.90 0.84 0.86 0.93 1.04 1.05 0.92 0.81 0.75 0.71 0.60 0.53 0.49 0.46 0.44 0.36 0.30 0.28 0.28 0.28 0.33 0.37 0.38 0.38 0.38", "r²SCAN, half a hole": "0.00 0.00 0.00 0.00 0.00 0.00 0.00 0.01 0.03 0.07 0.16 0.30 0.47 0.67 0.84 0.92 0.90 0.85 0.80 0.83 0.97 1.16 1.20 1.17 1.20 1.10 0.88 0.75 0.68 0.65 0.57 0.46 0.39 0.34 0.33 0.35 0.40 0.43 0.44 0.45 0.42", "LAK, whole hole": "0.00 0.00 0.00 0.00 0.00 0.00 0.00 0.00 0.03 0.09 0.20 0.38 0.72 1.06 1.18 1.06 0.89 0.82 0.85 0.92 1.02 1.03 0.90 0.77 0.71 0.67 0.59 0.51 0.48 0.45 0.44 0.38 0.31 0.29 0.29 0.28 0.31 0.36 0.37 0.37 0.37"}, "peaks_in_eV_(and_Mb)": {"r²SCAN, whole hole": "535.0 (1.16), 538.3 (1.07)", "r²SCAN, half a hole": "535.6 (0.92), 540.0 (1.20)", "LAK, whole hole": "534.9 (1.18), 538.3 (1.04)"}, "edge_eV": {"r²SCAN, whole hole": 533.2, "r²SCAN, half a hole": 533.34, "LAK, whole hole": 533.19}, "mean_energy_eV": {"r²SCAN, whole hole": 539.04, "r²SCAN, half a hole": 539.71, "LAK, whole hole": 539.02}}, "change_from_the_perfect_film_eV": {"edge": {"r²SCAN, whole hole": 1.87, "r²SCAN, half a hole": 2.24, "LAK, whole hole": 1.89}, "mean energy": {"r²SCAN, whole hole": 0.92, "r²SCAN, half a hole": 1.41, "LAK, whole hole": 0.93}}, "run_times": ["r²SCAN ground state, with core levels and field gradients, in VASP, 2 runs (162 to 163 atoms): 608 to 795 s each on 16 vCPUs (AMD EPYC, Intel Xeon).", "r²SCAN single point with a core hole, and its absorption at that density, in VASP, 2 runs (162 to 163 atoms): 1,562 to 2,524 s each on 16 vCPUs (AMD EPYC, Intel Xeon).", "r²SCAN single point with half a core hole, and its absorption at that density, in VASP, 2 runs (162 to 163 atoms): 1,607 to 1,897 s each on 16 vCPUs (AMD EPYC).", "LAK single point with a core hole, and its absorption at that density, in VASP, 2 runs (162 to 163 atoms): 2,177 to 2,848 s each on 16 vCPUs (AMD EPYC, Intel Xeon).", "LAK ground state, with core levels and field gradients, in VASP, 2 runs (162 to 163 atoms): 731 to 967 s each on 16 vCPUs (AMD EPYC)."]}